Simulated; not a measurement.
{"formula": "Zr4C3", "space_group": "C2/m", "property": "electric field gradients and quadrupole couplings", "method": {"name": "r²SCAN", "program": "dft", "known_error": "In our tests on 74 crystals, 83 quadrupole couplings of various elements lay typically 10% from the measured ones, and within 25% four times in five, though small ones can be far off."}, "notes": ["The gradients are for atoms at rest. Vzz is the tensor's principal value of largest size. A coupling is the size of eQVzz/h, for the isotope's tabulated quadrupole moment Q (Stone, IAEA, INDC(NDS)-0833, 2021). A site's number counts its element's sites in the structure's order."], "caution": "Some of these results are doubtful; see the notes after them.", "structure": {"cell": {"a": 12.284, "b": 3.345, "c": 5.713, "beta": 117.31}, "sites": [["Zr", "4i", 0.1315, 0, 0.4598], ["Zr", "4i", 0.3724, 0, 0.0298], ["C", "2a", 0, 0, 0], ["C", "4i", 0.2597, 0, 0.2652]], "relaxed_in": "r²SCAN", "starting_structure": "a calculated one from the Alexandria database"}, "values": {"sites": {"Zr1": {"Vzz_1e21_V_per_m2": -4.63, "asymmetry": 0.83, "Vzz_axis": "towards a neighbouring C", "isotope": "91Zr", "quadrupole_coupling_size_MHz": 19.7, "highest_NQR_line_MHz": 5.35}, "Zr2": {"Vzz_1e21_V_per_m2": 7.2, "asymmetry": 0.51, "Vzz_axis": "at 71° to its shortest bond (to C)", "isotope": "91Zr", "quadrupole_coupling_size_MHz": 30.6, "highest_NQR_line_MHz": 8.78}, "C1": {"Vzz_1e21_V_per_m2": -0.93, "asymmetry": 0.42}, "C2": {"Vzz_1e21_V_per_m2": 0.7, "asymmetry": 0.16}}}, "ground_state": {"method": "r²SCAN", "program": "dft", "energy_above_hull_meV_per_atom": 116, "magnetic_order": "none"}, "notes_on_the_results": {"notes": ["At C1 and C2, a coarser mesh of k-points may change the gradient by up to a quarter, or by 0.04 × 10²¹ V/m² where it is small.", "Where the asymmetry is near 1, Vzz's sign and axis say little."]}, "run_times": {"this_property": ["r²SCAN single point with electric field gradients, 2 runs (7 atoms): 9 s (1,980 k-points) and 17 s (3,840 k-points) on 16 vCPUs (AMD EPYC)."]}}